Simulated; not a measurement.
{"series": "Core levels after a step on hydroxylated monoclinic HfO₂(-111), with 2.3 terminal OH and 2.3 bridging OH per nm²: HY replaces a surface OH with Y, releasing H₂O", "what_changes": "the molecule HY", "about": "These values are gathered from the members' own records, and the series may have further members that aren't given here. A pair of members is compared in the methods that have both. The methods disagree on it if two put it in opposite orders, each by more than any stated margin, and it's otherwise too close to tell if one is within that margin. Signs are counted likewise. A percentage is null where the mean size is within the margin. Agreement between methods doesn't show that they're right.", "quantities": [{"quantity": "O 1s binding energy from the clean face's vacuum level, in eV", "methods_and_checks": ["Plane-wave PAW DFT in VASP 6.6.1, as the difference of total energies with and without a core hole, corrected on a surface for the hole's periodic images. Each functional takes the same structure, which r²SCAN+rVV10 in our DFT code relaxed, mostly from a learned potential's proposal. Each element's binding energies are tied to one measured line, so the functionals' agreement on their size shows little, and it's their changes between members that test them. The runs have a frozen core, and on our test molecules r²SCAN's 2p shifts of Al, Si, P and S were on average 6 to 7% larger than all-electron PySCF's, by up to 0.6 eV, and some metals' were off by as large a share or more. A small shift whose initial- and final-state parts nearly cancel can be off by a larger one. A member with unlike atoms of an element gives the sort that its note names. Unless the quantity names an element, that atom can be of another element from one member to the next, as the one that binds comes first. Outside metals each face has its own zero, its vacuum level, so a change of binding energy between faces includes that of their potentials, and spectra wouldn't show it as it stands. Members can differ in their site and coverage, and their own records have the known errors."], "members": [{"member": "CF₃COOH", "note": "1s of O in C2F3O2, bonded to C, and to Hf of the surface; its sort is unchecked against measurements", "r²SCAN": 537.64, "HSE06": 537.64, "PBEsol": 537.61}, {"member": "MeSO₃H", "note": "1s of O in CH3O3S, bonded to S, and to Hf of the surface; its sort is unchecked against measurements", "r²SCAN": 537.47, "HSE06": 537.47, "PBEsol": 537.46}], "agreement": {"margin": 0.1, "all methods": {"on_each_member's_sign": {"agree": 2, "disagree": 0}, "on_each_pair's_order": {"agree": 1, "disagree": 0}}, "HSE06 against r²SCAN": {"on_each_member's_sign": {"agree": 2, "disagree": 0}, "on_each_pair's_order": {"agree": 1, "disagree": 0}, "mean_difference": 0.0, "mean_absolute_difference_as_percent_of_the_mean_size": 0.0, "mean_absolute_difference_in_changes_between_members_as_percent_of_their_mean_size": 0.0}, "PBEsol against r²SCAN": {"on_each_member's_sign": {"agree": 2, "disagree": 0}, "on_each_pair's_order": {"agree": 1, "disagree": 0}, "mean_difference": -0.02, "mean_absolute_difference_as_percent_of_the_mean_size": 0.0, "mean_absolute_difference_in_changes_between_members_as_percent_of_their_mean_size": 11.8}}}, {"quantity": "C 1s binding energy from the clean face's vacuum level, in eV", "methods_and_checks": ["Plane-wave PAW DFT in VASP 6.6.1, as the difference of total energies with and without a core hole, corrected on a surface for the hole's periodic images. Each functional takes the same structure, which r²SCAN+rVV10 in our DFT code relaxed, mostly from a learned potential's proposal. Each element's binding energies are tied to one measured line, so the functionals' agreement on their size shows little, and it's their changes between members that test them. The runs have a frozen core, and on our test molecules r²SCAN's 2p shifts of Al, Si, P and S were on average 6 to 7% larger than all-electron PySCF's, by up to 0.6 eV, and some metals' were off by as large a share or more. A small shift whose initial- and final-state parts nearly cancel can be off by a larger one. A member with unlike atoms of an element gives the sort that its note names. Unless the quantity names an element, that atom can be of another element from one member to the next, as the one that binds comes first. Outside metals each face has its own zero, its vacuum level, so a change of binding energy between faces includes that of their potentials, and spectra wouldn't show it as it stands. Members can differ in their site and coverage, and their own records have the known errors."], "members": [{"member": "CF₃COOH", "note": "1s of C in C2F3O2, bonded to 2 O and C; its own record has a doubt; its sort is unchecked against measurements. Its energy was slow to settle, probably as electrons drifted into a level that the hole pulls down, so every functional's value may include some or all of that transfer.", "r²SCAN": 294.23, "HSE06": 294.62, "PBEsol": 293.99}, {"member": "EtSH", "note": "1s of C in C2H5S, bonded to 2 H, C and S; its sort is unchecked against measurements", "r²SCAN": 289.7, "HSE06": 289.75, "PBEsol": 289.71}, {"member": "MeSO₃H", "note": "1s of C in CH3O3S, bonded to 3 H and S; its sort is unchecked against measurements", "r²SCAN": 291.29, "HSE06": 291.37, "PBEsol": 291.21}, {"member": "aniline", "note": "1s of C in C6H6N, bonded to N and 2 C; its sort is unchecked against measurements", "r²SCAN": 290.44, "HSE06": 290.54, "PBEsol": 290.47}], "agreement": {"margin": 0.1, "all methods": {"on_each_member's_sign": {"agree": 4, "disagree": 0}, "on_each_pair's_order": {"agree": 6, "disagree": 0}}, "HSE06 against r²SCAN": {"on_each_member's_sign": {"agree": 4, "disagree": 0}, "on_each_pair's_order": {"agree": 6, "disagree": 0}, "mean_difference": 0.155, "mean_absolute_difference_as_percent_of_the_mean_size": 0.1, "mean_absolute_difference_in_changes_between_members_as_percent_of_their_mean_size": 7.2}, "PBEsol against r²SCAN": {"on_each_member's_sign": {"agree": 4, "disagree": 0}, "on_each_pair's_order": {"agree": 6, "disagree": 0}, "mean_difference": -0.07, "mean_absolute_difference_as_percent_of_the_mean_size": 0.0, "mean_absolute_difference_in_changes_between_members_as_percent_of_their_mean_size": 6.2}}}, {"quantity": "shift from the substrate's own line, of a surface atom that the species has changed, in eV", "methods_and_checks": ["Plane-wave PAW DFT in VASP 6.6.1, as the difference of total energies with and without a core hole, corrected on a surface for the hole's periodic images. Each functional takes the same structure, which r²SCAN+rVV10 in our DFT code relaxed, mostly from a learned potential's proposal. Each element's binding energies are tied to one measured line, so the functionals' agreement on their size shows little, and it's their changes between members that test them. The runs have a frozen core, and on our test molecules r²SCAN's 2p shifts of Al, Si, P and S were on average 6 to 7% larger than all-electron PySCF's, by up to 0.6 eV, and some metals' were off by as large a share or more. A small shift whose initial- and final-state parts nearly cancel can be off by a larger one. A member with unlike atoms of an element gives the sort that its note names. Unless the quantity names an element, that atom can be of another element from one member to the next, as the one that binds comes first. Outside metals each face has its own zero, its vacuum level, so a change of binding energy between faces includes that of their potentials, and spectra wouldn't show it as it stands. Members can differ in their site and coverage, and their own records have the known errors."], "members": [{"member": "CF₃COOH", "note": "4f7/2 of surface Hf bonded to 6 O, and to O of the species; its sort is unchecked against measurements", "r²SCAN": 0.12, "HSE06": 0.14, "PBEsol": 0.11}, {"member": "EtSH", "note": "4f7/2 of surface Hf bonded to 6 O, and to S of the species; its sort is unchecked against measurements", "r²SCAN": -0.03, "HSE06": -0.02, "PBEsol": -0.03}, {"member": "MeSO₃H", "note": "4f7/2 of surface Hf bonded to 6 O, and to O of the species; its sort is unchecked against measurements", "r²SCAN": 0.14, "HSE06": 0.15, "PBEsol": 0.14}, {"member": "aniline", "note": "4f7/2 of surface Hf bonded to 6 O, and to N of the species; its sort is unchecked against measurements", "r²SCAN": -0.31, "HSE06": -0.31, "PBEsol": -0.3}], "agreement": {"margin": 0.1, "all methods": {"on_each_member's_sign": {"agree": 3, "disagree": 0, "too_close_to_tell": 1}, "on_each_pair's_order": {"agree": 5, "disagree": 0, "too_close_to_tell": 1}}, "HSE06 against r²SCAN": {"on_each_member's_sign": {"agree": 3, "disagree": 0, "too_close_to_tell": 1}, "on_each_pair's_order": {"agree": 5, "disagree": 0, "too_close_to_tell": 1}, "mean_difference": 0.01, "mean_absolute_difference_as_percent_of_the_mean_size": 6.7, "mean_absolute_difference_in_changes_between_members_as_percent_of_their_mean_size": 4.0}, "PBEsol against r²SCAN": {"on_each_member's_sign": {"agree": 3, "disagree": 0, "too_close_to_tell": 1}, "on_each_pair's_order": {"agree": 5, "disagree": 0, "too_close_to_tell": 1}, "mean_difference": 0.0, "mean_absolute_difference_as_percent_of_the_mean_size": 3.3, "mean_absolute_difference_in_changes_between_members_as_percent_of_their_mean_size": 4.0}}}, {"quantity": "S 2p3/2 binding energy from the clean face's vacuum level, in eV", "methods_and_checks": ["Plane-wave PAW DFT in VASP 6.6.1, as the difference of total energies with and without a core hole, corrected on a surface for the hole's periodic images. Each functional takes the same structure, which r²SCAN+rVV10 in our DFT code relaxed, mostly from a learned potential's proposal. Each element's binding energies are tied to one measured line, so the functionals' agreement on their size shows little, and it's their changes between members that test them. The runs have a frozen core, and on our test molecules r²SCAN's 2p shifts of Al, Si, P and S were on average 6 to 7% larger than all-electron PySCF's, by up to 0.6 eV, and some metals' were off by as large a share or more. A small shift whose initial- and final-state parts nearly cancel can be off by a larger one. A member with unlike atoms of an element gives the sort that its note names. Unless the quantity names an element, that atom can be of another element from one member to the next, as the one that binds comes first. Outside metals each face has its own zero, its vacuum level, so a change of binding energy between faces includes that of their potentials, and spectra wouldn't show it as it stands. Members can differ in their site and coverage, and their own records have the known errors."], "members": [{"member": "EtSH", "note": "2p3/2 of S in C2H5S, bonded to C, and to 2 Hf of the surface; its sort is unchecked against measurements", "r²SCAN": 166.56, "HSE06": 166.61, "PBEsol": 166.67}, {"member": "MeSO₃H", "note": "2p3/2 of S in CH3O3S, bonded to 3 O and C; its sort is unchecked against measurements", "r²SCAN": 173.87, "HSE06": 174.07, "PBEsol": 173.48}], "agreement": {"margin": 0.1, "all methods": {"on_each_member's_sign": {"agree": 2, "disagree": 0}, "on_each_pair's_order": {"agree": 1, "disagree": 0}}, "HSE06 against r²SCAN": {"on_each_member's_sign": {"agree": 2, "disagree": 0}, "on_each_pair's_order": {"agree": 1, "disagree": 0}, "mean_difference": 0.125, "mean_absolute_difference_as_percent_of_the_mean_size": 0.1, "mean_absolute_difference_in_changes_between_members_as_percent_of_their_mean_size": 2.1}, "PBEsol against r²SCAN": {"on_each_member's_sign": {"agree": 2, "disagree": 0}, "on_each_pair's_order": {"agree": 1, "disagree": 0}, "mean_difference": -0.14, "mean_absolute_difference_as_percent_of_the_mean_size": 0.1, "mean_absolute_difference_in_changes_between_members_as_percent_of_their_mean_size": 6.8}}}]}